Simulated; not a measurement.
{"film": "amorphous In₂O₃", "defect": "an oxygen vacancy", "series": "Oxygen vacancies in amorphous In₂O₃, from site to site", "method": "Plane-wave PAW DFT in our DFT code, at the one k-point (¼, ¼, ¼) and at the film's own fixed lattice. r²SCAN found the structures, with the middle of a smooth cutoff at 330 eV in the searches and then at 540 eV. HSE06, DD-PBE0 and HISS are single points at those structures, at 510 eV. DD-PBE0 has 1/ε∞ = 0.243 of exact exchange, by the film's calculated ε∞, and HISS is a double range-separated hybrid. An even number of electrons was relaxed without spin, and then tested for a lower magnetic state in r²SCAN, but in the hybrids only at saddles with a narrow gap. \"HSE06, relaxed\" is no single point, but has each structure converged again in HSE06. At each charge DFT relaxed starting structures about the site, and for a full shell that stayed there a learned potential proposed more. The lowest form at the site was taken, which needn't be the lowest in the cell. Where hops were searched, it then settled, step by step, into any lower minimum that it reaches with its electrons kept, either over less than 0.2 eV or, if that minimum is no hop away, by a way no higher than its lowest hop. Values are for the settled form unless they say otherwise. A vacancy lies at that O site of the perfect film which is left over when all O are matched to those by the least movement, so it can move while trapped electrons stay on some of the same metals. An ionised one often settles at another site, and its main level then includes that move. Annealing, which wasn't done, would let an ionised one find lower sites and the glass close up further about it, and so raise its levels. A formation energy has the Fermi level at the conduction edge, counts O from ½O₂ and H from ½H₂ at rest, and has Kumagai and Oba's correction for a charge's images. A level (q/q′) is the Fermi level at which those charges tie. Levels are counted from the same method's conduction edge in the perfect cell, with its atoms at rest, so a negative one is in the gap and a positive one in the band. That edge is at Γ, from a 2×2×2 mesh. Electrons that spread over more than a quarter of the atoms are the band's, and give no value. Atoms' shares and charges, lengths and harmonic wavenumbers are r²SCAN's. A free energy adds the ideal gas and three modes for each atom that comes or goes, and no other change in the film's vibrations or edges. To see whether the glass itself had relaxed, each full shell's form was undone, with any missing O put back in the best of up to 25 holes. A form one hop away wasn't, and may include such a gain. It's the end of one of the lowest few hops, and others may end lower. In, Ga and Zn count as bonded to O within 2.65, 2.35 and 2.5 Å, and to H within 2.45, 2.2 and 2.25. A bond to O is broken or made if it passes that by 0.15 Å on both sides. Coordinates are in Å from the O, the vacant site, the H or the middle of two H.", "film's_making": "The film is modelled by 7 cubic, periodic and stoichiometric cells of 180 atoms, with no surface and no hydrogen of their own. A learned potential cooled each from a melt, at 30 K/ps from 1,900 to 700 K, at no pressure. Most compositions were cooled more slowly, but those like this one then tend to crystallise. 5 more of this film's cells were dropped for beginning to crystallise. r²SCAN relaxed the cells to zero pressure, though a cube keeps a shear stress of about 1 GPa, and aged them: it put a vacancy (neutral, and +2) or a proton at each O, or a hydride beside each metal atom, relaxed, undid that and relaxed again, and kept any form that was over 0.04 eV lower with no O–O or metal–metal bond. A wider search can still find lower ones. A sputtered or ALD film isn't made so, and its structure may differ.", "known_errors": "At 34 sites r²SCAN's search was repeated with twice the effort and another seed. Of their 60 forms, 49 kept their energy within 0.05 eV. Seven came out lower, by up to 0.4 eV (about 30% of r²SCAN's gap), and four higher, by up to 0.75. Forms in five compositions were relaxed again in cells eight times as large, in r²SCAN at the lower cutoff and with no new search. Some bare vacancies then gave their electrons to the band, and fell by 0.4 to 1.5 eV (30% of r²SCAN's gap or more), so the small cell can hold forms that a film wouldn't. They were all three neutral ones whose filled level lay within 0.3 eV of the conduction edge, three of 13 from there to 0.7, and seven of nine at +1 within 0.6, but none of 13 deeper forms. With electrons kept at the defect, 39 levels moved by 0.05 eV (root mean square; 4% of that gap), and 81 formation energies by 0.06, but 20 others, in which more than five atoms move over 0.5 Å, by 0.18 (15%). At the same structures, 16 r²SCAN levels differed in VASP by 0.04 eV, and 40 formation energies by 0.07 (root mean squares; 3 and 5% of the gap). From each method's conduction edge, 29 levels lay on average 0.57 eV higher in r²SCAN than in the RPA with G₀W₀'s edge, and 0.40 higher in HSE06 (19 and 14% of G₀W₀'s gap). DD-PBE0's and HISS's differed from the RPA's by 2 and 5% of it (root mean squares), though their gaps are 17% wider. Where the ionised vacancy barely stays at its site, how far it settles depends on the search. ", "lab_check": "We found no measured thermodynamic level or formation energy of this defect in an amorphous film, so those and their trends with composition are unchecked. In crystalline ZnO, each method makes the vacancy deep, with no stable +1 charge, as is observed. Its filled level's depth there was 32% (1.0 eV) less than its absorption peak's energy in HSE06, which misses our bar of 0.8 eV, and 9 to 11% less in DD-PBE0 and HISS. With no bar set, 53 neutral vacancies' filled levels in amorphous InGaZnO₄ were compared with the mean optical depths of states in two sorts of transistor, which were put down to vacancies only by comparison with DFT. On average HSE06's were 17 and 31% too shallow, DD-PBE0's 36 and 13% too deep, and HISS's within 15%. HSE06's gap of amorphous InGaZnO₄ is 21% under measured ones, and DD-PBE0's and HISS's are 8 to 9% over.", "cell": {"atoms": "In72 O108", "side_Å": 13.46, "film's_density_g/cm³": 6.77}, "site": "cell 1, site 159 (In3), an O that was chosen at random, apart from its cell's others", "that_O_in_the_perfect_film": {"its_metals_(and_how_many_O_each_has)": "In at 2.02 Å (5 O), In at 2.10 Å (6 O), In at 2.16 Å (5 O)", "Bader_charge_e": -1.25, "electron's_potential_energy_over_the_mean_at_O_eV": 0.13, "atoms_within_3.5_Å_xyz": "O 0.00 0.00 0.00; In -1.02 0.46 -1.68; In 1.99 0.65 -0.18; In -0.65 -1.93 0.71; O 0.33 -1.24 2.45; O -2.05 -1.80 -0.92; O 1.52 0.78 -2.45; O 1.63 1.59 2.12; O 2.93 -1.31 -0.25; In 0.04 0.66 3.27; O 1.81 2.78 -0.58; O -3.06 0.95 -1.36"}, "cell's_gap_eV": {"r²SCAN": 1.18, "HSE06": 2.13, "DD-PBE0": 2.75, "HISS": 3.08, "HSE06, relaxed": 2.22}, "calculated_static_permittivity_in_the_correction": 15.9, "charges": [{"charge": "+2", "starting_structures": "25, of which 3 went to another place or bonding", "has_settled_at_another_O_site": {"its_metals_(and_how_many_O_each_has)": "In at 2.15 Å (6 O), In at 2.15 Å (5 O), In at 2.22 Å (6 O), In at 2.60 Å (5 O)", "Bader_charge_e": -1.29, "electron's_potential_energy_over_the_mean_at_O_eV": 0.44}, "from_the_chosen_site_Å": 2.88, "film's_change": {"furthest_move": "O by 2.74 Å", "move_over_0.5_Å": "8 O and 2 In", "bonds_broken": "6 In–O", "bonds_made": "6 In–O"}, "atoms_within_3.5_Å_xyz": "In 1.69 -0.16 1.87; In -1.28 -2.05 -0.95; O -2.49 -0.64 0.33; In -2.20 1.08 -0.99; O -1.38 -0.30 -2.25; O 1.98 1.64 0.90; O -0.91 2.58 -0.22; In 1.16 2.47 -0.76; O -0.62 -2.76 0.82; O 2.29 -0.78 -1.72; O -0.03 -0.75 3.01; In -1.80 -1.67 2.20; O 2.41 -1.94 1.22; O 1.16 1.77 -2.72", "formation_energy_eV": {"r²SCAN": 1.78, "HSE06": 1.77, "DD-PBE0": 2.33, "HISS": 2.79, "HSE06, relaxed": 1.85}, "of_which_the_images'_correction_in_r²SCAN_eV": 0.29, "a_lower_form_one_hop_away": {"hop": "the vacancy moves", "formation_energy_eV": {"r²SCAN": 1.56, "HSE06": 1.53, "DD-PBE0": 2.1, "HISS": 2.55, "HSE06, relaxed": 1.61}}, "formation_energy_at_the_chosen_site,_before_it_settles_eV": {"r²SCAN": 2.05, "HSE06": 1.95, "DD-PBE0": 2.51, "HISS": 2.98, "HSE06, relaxed": 2.02}}, {"charge": "+1", "starting_structures": "3, of which 3 gave electrons to the conduction band", "no_form": "r²SCAN found none here, and the hybrids weren't tried."}, {"charge": "0", "starting_structures": "28, of which 6 gave electrons to the conduction band", "trapped_electrons": {"of_the_highest_filled_level": "In with 4 O has 26% (and gains 0.75 e), In with 5 O has 8% (and gains 0.25 e)", "closest_of_those_metals": "In–In at 3.09 Å, against 3.37 in the perfect film"}, "film's_change": {"furthest_move": "O by 0.94 Å", "move_over_0.5_Å": "3 O", "bonds_broken": "1 In–O", "bonds_made": "1 In–O"}, "atoms_within_3.5_Å_xyz": "In -0.90 0.40 -1.40; In 1.94 0.74 -0.24; In -0.73 -2.08 0.76; O 0.33 -1.16 2.28; O -2.01 -1.77 -0.85; O 1.50 1.57 2.01; O 1.55 0.85 -2.48; O 2.81 -1.20 -0.21; In -0.02 0.66 3.28; O -2.98 0.99 -1.23; O 1.81 2.85 -0.61", "trapped_electrons'_Kohn–Sham_level_eV": {"r²SCAN": -0.24, "HSE06": -0.65, "DD-PBE0": -1.24, "HISS": -1.08}, "formation_energy_eV": {"r²SCAN": 3.23, "HSE06": 3.08, "DD-PBE0": 3.09, "HISS": 3.6}}], "level_(+2/0)_from_the_conduction_edge_eV": {"r²SCAN": 0.73, "HSE06": 0.66, "DD-PBE0": 0.38, "HISS": 0.41}, "that_level_with_the_lower_forms_one_hop_away_eV": {"r²SCAN": 0.84, "HSE06": 0.77, "DD-PBE0": 0.5, "HISS": 0.53}, "stable_charge_at_the_conduction_edge,_before_any_hop": {"r²SCAN": "+2", "HSE06": "+2", "DD-PBE0": "+2", "HISS": "+2"}, "those_methods_agree_on_it": true, "levels_with_every_charge_at_the_chosen_site_eV": {"(+2/0)": {"r²SCAN": 0.59, "HSE06": 0.57, "DD-PBE0": 0.29, "HISS": 0.31}}, "notes": ["At charge 0, in r²SCAN, the highest filled level lies over the conduction edge or within 0.3 eV of it, so in a larger cell the band may take its electrons.", "At charge 0, relaxing in HSE06 led to another structure, with a move of 0.8 Å, so that has no value.", "At charge 0, r²SCAN's search found a way under 0.2 eV high on which it gives electrons to the conduction band."], "note_on_the_runs": "A run of rough relaxations has up to four, with the time of all and the steps of the longest.", "run_times": ["rough r²SCAN relaxations of a search, in our DFT code, 23 runs (179 to 180 atoms): 9 to 24 s each on one H200.", "relaxations with a learned potential, and not DFT, 2 runs (179 atoms): 7 s each on one shared H100.", "rough r²SCAN relaxations of a search, in our DFT code, 18 runs (180 atoms): 414 to 769 s each on 8 vCPUs (AMD EPYC, Intel Xeon).", "r²SCAN relaxation and single point, in our DFT code, 6 runs (179 to 180 atoms): 13 to 18 s each on one H200.", "single points in HSE06, DD-PBE0, HISS, with the search for lower states, in our DFT code, 4 runs (179 to 180 atoms): 39 to 47 s each on one H200.", "HSE06 relaxation and single point, in our DFT code, 4 runs (179 to 180 atoms): 22 to 31 s each on one H200.", "rough r²SCAN relaxations of a search, in our DFT code (179 atoms): 383 s on 4 vCPUs (AMD EPYC).", "the molecule O₂ in each method, in our DFT code (2 atoms): 53 s on one H200.", "r²SCAN force constants by finite differences, in our DFT code (180 atoms): 11 s on one H200.", "single points in r²SCAN, HSE06, DD-PBE0, HISS, with the search for lower states, in our DFT code (180 atoms): 135 s on one H200.", "single points in HSE06, with the search for lower states, in our DFT code (180 atoms): 39 s on one H200."]}